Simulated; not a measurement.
{"formula": "SrMn2As2", "space_group": "I4/mmm", "property": "effective masses", "method": {"name": "r²SCAN without spin–orbit coupling or phonons, as the bare bands' conductivity masses, averaged over each edge's carriers at 300 K", "program": "The DFT code and BoltzTraP2 26.3.1", "known_error": "We have no test on magnets, whose masses depend strongly on the functional."}, "notes": ["A carrier's mass is the harmonic mean over directions.", "The distance to the next band is the least at one k-point, among the states within 0.1 eV of the edge.", "The moments are held in their order, which a real crystal may have lost at 300 K. Another order, even of nearly the same energy, can halve or double a heavy mass.", "Coordinates of k are in the reciprocal axes of the conventional cell.", "The remaining notes are on the crystal's structure and ground state.", "r²SCAN can choose the wrong magnetic order, or give one to a crystal that really has none."], "caution": "Some of these results are doubtful; see the notes after them.", "values": {"electron_mass_mₑ": 0.76, "electron_masses_by_direction_mₑ": {"in the ab plane": 1.0, "along c": 0.51}, "electron_density_of_states_mass_mₑ": 1.3, "effective_density_of_conduction_states_at_300_K_per_cm3": 3.8e+19, "conduction_bottom_at": "zone-boundary point k = (0.5, 0.5, 0)", "distance_to_the_next_conduction_band_of_its_spin_eV": 0.43, "hole_mass_mₑ": 0.89, "hole_masses_by_direction_mₑ": {"in the ab plane": 2.2, "along c": 0.41}, "hole_density_of_states_mass_mₑ": 2.2, "effective_density_of_valence_states_at_300_K_per_cm3": 8.1e+19, "valence_top_at": "near k = (0.06, 0.06, 0)", "distance_to_the_next_valence_band_of_its_spin_eV": 0.2}, "structure": {"cell": {"a": 4.085, "c": 13.083}, "sites": [["Sr", "2a", 0, 0, 0], ["Mn", "4d", 0, 0.5, 0.25], ["As", "4e", 0, 0, 0.3651]], "relaxed_in": "r²SCAN", "starting_structure": "a calculated one from the Open Quantum Materials Database"}, "ground_state": {"method": "r²SCAN", "program": "dft", "energy_above_hull_meV_per_atom": 0, "magnetic_order": "antiferromagnetic"}, "notes_on_the_results": {"notes": ["The gap of these bands, 0.52 eV, is well under HSE06's, 1.04, but HSE06 can overstate the gaps of such compounds, so either may be the nearer.", "The real crystal may be a metal, without these band edges.", "The remaining notes are on the crystal's structure and ground state.", "Without a U, the gap in r²SCAN of a compound with moments on an open d shell can be several times too narrow."]}, "run_times": {"this_property": ["r²SCAN single point with band energies, 3 runs (5 atoms, 400 k-points, spin-polarised): from 14 s (bands at 1 k-point) to 31 s (bands at 128 k-points) on 4 vCPUs (AMD EPYC), summing to 62 s.", "r²SCAN single point with band energies, 4 runs (5 atoms, 400 k-points, spin-polarised): from 14 s (bands at 320 k-points) to 18 s (bands at 226 k-points) on 16 vCPUs (AMD EPYC), summing to 63 s.", "BoltzTraP2, band interpolation and Boltzmann transport (5 atoms, 10 bands, 619 irreducible k-points): 41 s on 4 vCPUs (AMD EPYC).", "Together these used 24 vCPU-minutes."]}}